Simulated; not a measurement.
{"formula": "Mg2As2O7·2H2O", "space_group": "P2_1/c", "property": "relaxed structure and formation energy", "method": {"name": "r²SCAN", "program": "dft", "known_error": "On oxides and halides in our tests, it missed measured formation enthalpies by 0.07 eV per atom and volumes by 1% on average. Its competing phases and elements may have used any of our builds. Put on one zero, their energies agreed within 0.13 meV per atom in nine of ten, but about one magnetic run in fifty ended in another state."}, "notes": ["The hull is built from a list of measured and predicted phases of these elements, in the same method. Most of those were relaxed by a learned potential and then loosely by DFT, which in a few left the potential's cell as it was.", "The formation energy leaves out zero-point energy, which matters with so much hydrogen.", "A label such as Mg1 counts that element's sites, in the structure's order.", "Our list of phases has no other structure of this formula, so none was compared.", "The gap in r²SCAN is typically 20 to 30% too narrow, by our tests."], "values": {"formation_energy_eV_per_atom": -1.712, "energy_above_hull_meV_per_atom": 0, "cohesive_energy_eV_per_atom": 4.3, "band_gap_eV": 4.57, "gap_is_direct": false, "least_direct_gap_eV": 4.59, "density_g_per_cm3": 3.3, "volume_Å3_per_atom": 10.26, "magnetic_order": "none", "dimensions_of_bonding": 3, "is_polar": false, "nearest_neighbours_Å": {"H–O": 0.97, "As–O": 1.65, "Mg–O": 2.04}, "neighbours": {"Mg1 and Mg2": "6 O at 2.04 to 2.24 Å [MgO₆ octahedron, angles 79 to 107°]", "H1 and H3": "1 O at 0.97 to 0.98 Å, facing 1 O at 1.78 to 2.00 Å (O–H···O 162 to 168°)", "H2 and H4": "1 O at 0.97 Å, facing 1 O at 2.09 to 2.10 Å (O–H···O 145 to 146°)", "As1 and As2": "4 O at 1.65 to 1.76 Å [AsO₄ tetrahedron, angles 102 to 118°]", "O1 and O9": "2 H at 0.97 to 0.98 Å (105 to 106° apart) and 1 Mg at 2.06 to 2.10 Å", "O2, O4, O7 and O8": "1 As at 1.68 to 1.69 Å and 2 Mg at 2.06 to 2.24 Å", "O3 and O6": "1 As at 1.65 to 1.66 Å and 1 Mg at 2.04 to 2.08 Å", "O5": "2 As at 1.76 Å (121° apart)"}, "shortest_distances_of_other_pairs_Å": {"Mg–Mg": 3.19}, "lowest_mixture_of_other_formulas": [{"formula": "MgHAsO4·H2O", "space_group": "P2_1", "share_of_atoms": 0.735, "formation_energy_eV_per_atom": -1.617, "structure_is_by_analogy": true}, {"formula": "MgAs2O6", "space_group": "P-31m", "share_of_atoms": 0.132, "formation_energy_eV_per_atom": -1.771, "structure_is_by_analogy": true}, {"formula": "Mg2(AsO4)(OH)", "space_group": "Pnnm", "share_of_atoms": 0.132, "formation_energy_eV_per_atom": -2.165, "structure_is_by_analogy": true}], "energy_above_that_mixture_meV_per_atom": -2}, "measured": ["The calculation began from the structure of COD 2004957 (Wu et al., Acta Crystallographica C, 1996, doi:10.1107/S0108270195016350).", "Measured on MgHAsO4(H2O)0.5 (alloy, monoclinic): density 3.155 g/cm³ (288 K, synthetic, specific gravity).", "Measured: volume 10.29 Å³/atom (296 K, diffraction)."], "structure": {"cell": {"a": 6.468, "b": 14.135, "c": 9.667, "beta": 127.91}, "sites": [["Mg", "4e", 0.1729, 0.1157, 0.4133], ["Mg", "4e", 0.3184, 0.7468, 0.8601], ["H", "4e", -0.0637, 0.4529, 0.291], ["H", "4e", 0.1332, 0.0268, 0.7517], ["H", "4e", 0.319, 0.1926, 0.8282], ["H", "4e", 0.4432, 0.6371, 0.6301], ["As", "4e", 0.1081, 0.1842, 0.0543], ["As", "4e", 0.3933, 0.5797, 0.1541], ["O", "4e", -0.0009, 0.0025, 0.2446], ["O", "4e", 0.0319, 0.2124, 0.1877], ["O", "4e", 0.1391, 0.6532, 0.6497], ["O", "4e", 0.1979, 0.6501, 0.1677], ["O", "4e", 0.2964, 0.0802, 0.1383], ["O", "4e", 0.3002, 0.032, 0.6235], ["O", "4e", 0.3097, 0.2328, 0.5734], ["O", "4e", 0.4552, 0.6266, 0.0233], ["O", "4e", 0.4806, 0.1619, 0.9233]], "relaxed_in": "r²SCAN", "before_relaxation": {"source": "a measured one from the Crystallography Open Database", "space_group": "P2_1/c", "cell": {"a": 6.499, "b": 14.191, "c": 9.659, "beta": 128.21}, "sites": [["Mg", "4e", 0.1758, 0.1154, 0.4126], ["Mg", "4e", 0.3185, 0.7486, 0.8626], ["H", "4e", 0.1252, 0.5372, 0.3635], ["H", "4e", 0.1427, 0.014, 0.7557], ["H", "4e", 0.2857, 0.185, 0.8317], ["H", "4e", 0.4405, 0.6348, 0.6201], ["As", "4e", 0.111, 0.1856, 0.0539], ["As", "4e", 0.3926, 0.5807, 0.1548], ["O", "4e", 0.0053, 0.0028, 0.2419], ["O", "4e", 0.0292, 0.2099, 0.1837], ["O", "4e", 0.1327, 0.6565, 0.6511], ["O", "4e", 0.1947, 0.6479, 0.1693], ["O", "4e", 0.2992, 0.0821, 0.1356], ["O", "4e", 0.308, 0.0312, 0.6202], ["O", "4e", 0.3125, 0.2314, 0.5752], ["O", "4e", 0.455, 0.6305, 0.0269], ["O", "4e", 0.4852, 0.1547, 0.9258]]}}, "notes_on_the_results": {"notes": ["DFT reaches this structure both by itself and after a learned potential has taken the relaxation's first steps. No distortion of lower symmetry was looked for, except any that an order of spins or orbitals brings, so the crystal may be unstable against one.", "Through its 6 O, each Mg shares edges with 2 Mg, and corners with 5 As. Through its 4 O, each As shares corners with 5 Mg and 1 As (As–O–As 121°).", "The formation energy is relative to hcp Mg, H₂ molecules, black As (not its usual form) and O₂ molecules.", "The relaxed crystal is itself among the listed phases, and the Materials Project or the COD lists a sample in its space group.", "No moments survive from a start with parallel spins.", "The band gap is indirect, from the zone-boundary point k = (0.5, 0, 0) to Γ. The least direct gap lies at Γ. Here k is in the reciprocal axes of the conventional cell."]}, "run_times": {"relaxation_and_ground_state": ["The learned potential PET-MAD, first guess at the structure, which DFT may not use (68 atoms): 23 s on 4 vCPUs (Intel Xeon).", "r²SCAN single point, 2 runs (68 atoms, 18 k-points, spin-polarised): 14 to 21 s each on 16 vCPUs.", "r²SCAN single point (68 atoms, 60 k-points): 4 s on one H100 GPU.", "r²SCAN relaxation, 2 runs (68 atoms): 28 s (18 k-points, 7 steps) and 32 s (8 k-points, 14 steps) on 16 vCPUs.", "r²SCAN single point with band energies (68 atoms, 18 k-points, bands at 47 k-points): 4 s on one H100 GPU.", "r²SCAN single point with band energies (68 atoms, 18 k-points, bands at 20 k-points): 11 s on 16 vCPUs (AMD EPYC).", "Together these used 30 vCPU-minutes and 8 s of an H100."]}}